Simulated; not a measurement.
{"material": "amorphous SiO₂/largely crystalline HfO₂ with an oxide layer of Bi", "family": "dipole layers between amorphous silica and largely crystalline hafnia", "design": {"dopant": "Bi", "codopant": null, "share": 50}, "added_cations_1e14_per_cm2": {"Bi": 7.26}, "method": "Learned potentials made this structure. NEP89 quenched the two films, and PET-MAD relaxed them, and then, with every mass set to 25 u, melted the middle of the stack at 5000 K, held it at 3200 K for 4.5 ps, cooled it to 1400 K in 9 ps and then to 100 K, and relaxed it. r²SCAN at 500 eV (PAW, Γ point, dipole correction) then relaxed it for up to 12 steps, towards 0.12 eV/Å. Atoms tagged 0 stayed where the potentials put them, and those tagged 2 moved as one body. The undoped stacks' and crystalline oxides' values were calculated beforehand in the DFT code, with the same PAW files. A threshold shift is the vacuum step of a blank, which is the same stack with a layer of HfO₂, less this stack's.", "check_against_measurements": "This method missed its check: for six elements, differences between mean shifts were 0.32 V off, where 0.25 was allowed and predicting no change gives 0.44. That supports a large change's direction, and not its size. The other quantities are unchecked. No measured shift was compared for Bi.", "limits": "There is no silicon channel, gate metal or fixed charge, and the layer was put at the interface by hand. The potentials have no explicit long-range electrostatics. PET-MAD's energies favour large dipoles more than r²SCAN's do, so it probably exaggerates differences between layers. The slab's free faces can set its gap. The melt's height is fixed by an assumed volume for each oxide, which the added thickness mostly repeats.", "note": "This is one small glass. Its step scatters from glass to glass by 0.6 to 1.2 V, depending on the layer, so only the mean of many is a prediction. A state's shares are as the DFT code divides it among the atoms, and another division would give other shares.", "zero_of_the_shifts": "The blank only adds HfO₂ to HfO₂, which should shift nothing, yet its vacuum step lies 0.26 ± 0.05 V from that of the stack with no layer, for an unknown cause. So the zero of these shifts is unsure by about that much, and those from the blank were mostly more negative than the measured ones.", "threshold_shift_of_all_cells_V": {"mean": -0.673, "standard_error": 0.064, "cells": 128, "mean_from_the_stack_with_no_layer": -0.408}, "r2SCAN": {"vacuum_step_hafnia_less_silica_eV": -1.411, "slab_gap_eV": 3.678, "highest_filled_state_shares": {"Si": 0.0, "O": 0.94, "Hf": 0.05, "Bi": 0.01}, "lowest_empty_state_shares": {"Si": 0.01, "O": 0.48, "Hf": 0.05, "Bi": 0.46}, "threshold_shift_V": -0.43, "largest_force_left_eV_per_angstrom": 0.048, "dopants": {"Bi": {"effective_coordination_number": 3.48, "oxygen_bond_angstrom": 2.176, "share_of_its_oxygens_on_Si": 0.52, "share_of_its_oxygens_on_Hf": 0.59}}, "Si_O_Si_bridges": 40, "oxygens_on_one_Si": 16, "O_O_bonds": 0}, "structure_from_the_learned_potentials": {"cell_angstrom": [10.5, 10.5, 30.0], "elements": "Si O O O O Si Si O O O Si O Si O O Si Si O Si Si O O O O O O O Si O O Si O O O O O O O Si O Si Si O O Si O Si O O O O Si O O O O Si O O O Si O O Si O O Si O O Si Si Si O O O O Hf O O Hf Hf O O O O O Hf O O O O O Hf O O O Hf O O O O O O Hf O O Hf Hf Hf O O O O O Hf O O Hf Hf Hf O O Hf O O Hf O O O O Hf Hf O O Hf O Hf O Hf Hf O Hf Hf O Bi O O O Bi Bi O O O Bi Bi Bi O O Bi Bi O O O O", "tags": "11111010010010001101010101001101001111001001101010010010000111100101101111211121121112111212112221221111212212122111111222222121212211222212222211111111111111111111", "positions_angstrom": [[6.54, 4.827, 11.294], [9.703, 7.716, 16.751], [4.125, 7.678, 12.081], [10.08, 10.325, 12.005], [7.517, 4.956, 12.62], [1.683, 9.349, 6.071], [9.088, 7.128, 9.694], [3.358, 4.165, 8.667], [4.925, 0.256, 5.829], [9.089, 8.74, 10.188], [9.61, 0.079, 6.255], [5.833, 0.377, 8.295], [4.906, 2.333, 11.065], [0.012, 7.313, 8.947], [5.95, 8.423, 5.499], [5.747, 9.278, 8.565], [7.706, 2.462, 10.067], [2.063, 5.004, 13.145], [7.364, 8.308, 6.343], [4.859, 2.036, 14.027], [2.105, 6.207, 7.914], [1.621, 2.723, 11.86], [8.967, 1.576, 6.077], [9.688, 1.62, 13.669], [4.511, 8.769, 7.62], [5.456, 8.701, 10.044], [7.072, 8.589, 7.927], [4.584, 9.181, 6.026], [8.758, 1.909, 11.151], [2.691, 9.192, 14.265], [1.116, 0.447, 8.376], [4.108, 0.826, 14.869], [8.209, 4.13, 6.768], [3.106, 8.949, 5.348], [9.591, 6.325, 13.733], [10.18, 4.382, 12.062], [6.273, 1.79, 10.397], [7.516, 0.207, 12.768], [8.014, 2.541, 7.0], [8.266, 6.064, 8.668], [0.042, 9.334, 10.783], [0.682, 6.831, 7.543], [0.907, 7.991, 6.464], [0.995, 8.216, 11.418], [8.14, 8.011, 16.22], [1.533, 2.036, 8.361], [8.909, 0.902, 12.416], [8.243, 2.182, 8.571], [1.705, 5.076, 10.48], [2.145, 10.183, 7.383], [6.48, 2.259, 6.592], [4.068, 9.67, 14.947], [10.131, 0.107, 7.813], [10.202, 5.732, 6.887], [6.338, 2.343, 14.566], [7.892, 6.78, 6.174], [8.597, 5.654, 7.118], [3.987, 2.076, 7.401], [8.492, 9.428, 5.936], [8.975, 6.434, 11.129], [1.304, 4.311, 11.899], [3.799, 6.546, 9.72], [7.467, 4.061, 10.206], [5.31, 1.259, 7.033], [0.48, 10.253, 5.377], [3.688, 2.046, 10.029], [3.064, 2.584, 8.599], [0.999, 10.295, 9.849], [6.109, 6.329, 10.892], [2.675, 5.5, 9.234], [4.818, 7.313, 10.691], [9.091, 5.502, 12.45], [3.945, 3.325, 14.308], [1.538, 3.248, 19.764], [1.83, 9.313, 22.838], [8.254, 8.944, 14.908], [7.15, 9.457, 19.101], [7.182, 3.483, 17.289], [8.829, 9.313, 22.837], [1.952, 1.366, 20.369], [2.152, 6.912, 20.5], [3.58, 8.987, 24.651], [3.766, 7.862, 21.011], [3.117, 3.732, 17.105], [2.059, 0.54, 18.539], [1.826, 1.341, 22.637], [2.625, 4.492, 15.249], [9.057, 8.53, 19.65], [3.487, 5.218, 20.984], [5.329, 4.062, 22.837], [6.862, 2.526, 20.358], [8.83, 4.065, 22.84], [5.162, 6.545, 20.459], [10.24, 4.277, 17.119], [3.579, 1.294, 24.591], [0.078, 6.546, 24.601], [3.581, 10.426, 23.12], [3.87, 6.056, 15.695], [7.08, 6.545, 24.596], [1.83, 4.065, 22.835], [0.108, 0.555, 20.81], [7.087, 0.057, 20.999], [9.217, 3.117, 19.672], [5.298, 1.241, 20.554], [0.082, 3.735, 24.65], [5.437, 0.104, 18.878], [5.329, 7.841, 24.227], [0.078, 10.428, 23.121], [7.266, 4.104, 19.169], [7.078, 3.735, 24.652], [0.015, 5.758, 20.885], [0.078, 8.989, 24.65], [8.827, 1.341, 22.64], [1.71, 5.655, 18.789], [3.38, 4.338, 18.969], [5.404, 4.79, 19.147], [1.089, 2.892, 15.047], [8.72, 1.392, 20.484], [8.63, 6.784, 20.544], [8.829, 7.841, 24.227], [8.83, 6.592, 22.643], [3.581, 6.545, 24.599], [5.329, 2.59, 24.226], [5.327, 1.34, 22.64], [0.079, 1.295, 24.593], [0.068, 4.537, 19.12], [7.078, 8.986, 24.651], [6.73, 7.782, 20.157], [5.327, 6.588, 22.643], [1.254, 6.004, 15.643], [8.829, 2.59, 24.226], [1.828, 7.842, 24.231], [3.886, 6.666, 18.772], [7.109, 5.403, 21.013], [0.08, 5.18, 23.128], [5.33, 9.312, 22.835], [3.58, 5.179, 23.125], [7.08, 1.294, 24.598], [9.787, 5.824, 15.7], [7.08, 5.177, 23.125], [1.828, 6.592, 22.646], [1.83, 2.59, 24.223], [7.081, 10.428, 23.124], [3.579, 3.736, 24.651], [2.827, 7.303, 17.006], [8.712, 4.1, 15.006], [3.955, 2.402, 19.589], [7.753, 6.467, 15.881], [7.084, 8.729, 13.222], [0.005, 9.403, 18.347], [3.903, 9.441, 16.576], [5.192, 3.916, 11.462], [7.206, 8.695, 17.317], [9.628, 2.51, 15.967], [2.203, 7.471, 13.004], [1.36, 1.441, 13.452], [5.429, 9.075, 14.393], [3.544, 0.302, 21.066], [6.576, 4.33, 15.452], [3.877, 0.98, 17.522], [8.709, 5.609, 18.938], [8.547, 0.422, 18.77], [4.648, 1.568, 12.468], [1.287, 8.347, 19.523]]}, "structure_after_r2SCAN": {"cell_angstrom": [10.5, 10.5, 30.0], "elements": "Si O O O O Si Si O O O Si O Si O O Si Si O Si Si O O O O O O O Si O O Si O O O O O O O Si O Si Si O O Si O Si O O O O Si O O O O Si O O O Si O O Si O O Si O O Si Si Si O O O O Hf O O Hf Hf O O O O O Hf O O O O O Hf O O O Hf O O O O O O Hf O O Hf Hf Hf O O O O O Hf O O Hf Hf Hf O O Hf O O Hf O O O O Hf Hf O O Hf O Hf O Hf Hf O Hf Hf O Bi O O O Bi Bi O O O Bi Bi Bi O O Bi Bi O O O O", "tags": "11111010010010001101010101001101001111001001101010010010000111100101101111211121121112111212112221221111212212122111111222222121212211222212222211111111111111111111", "positions_angstrom": [[6.501, 4.853, 11.244], [9.474, 7.827, 16.746], [4.119, 7.725, 12.083], [10.043, 10.373, 11.985], [7.46, 4.975, 12.575], [1.683, 9.349, 6.071], [9.077, 7.156, 9.674], [3.358, 4.165, 8.667], [4.925, 0.256, 5.829], [9.081, 8.775, 10.151], [9.61, 0.079, 6.255], [5.833, 0.377, 8.295], [4.874, 2.364, 11.056], [0.012, 7.313, 8.947], [5.95, 8.423, 5.499], [5.747, 9.278, 8.565], [7.675, 2.488, 10.049], [1.988, 5.079, 13.094], [7.364, 8.308, 6.343], [4.776, 2.156, 14.012], [2.105, 6.207, 7.914], [1.565, 2.784, 11.822], [8.967, 1.576, 6.077], [9.584, 1.657, 13.647], [4.511, 8.769, 7.62], [5.44, 8.722, 10.045], [7.072, 8.589, 7.927], [4.584, 9.181, 6.026], [8.739, 1.963, 11.131], [2.607, 9.442, 14.054], [1.116, 0.447, 8.376], [4.024, 0.975, 14.877], [8.209, 4.13, 6.768], [3.106, 8.949, 5.348], [9.458, 6.414, 13.707], [10.118, 4.444, 12.062], [6.247, 1.812, 10.406], [7.436, 0.237, 12.659], [8.014, 2.541, 7.0], [8.266, 6.064, 8.668], [0.018, 9.364, 10.779], [0.682, 6.831, 7.543], [0.907, 7.991, 6.464], [0.949, 8.239, 11.436], [7.934, 8.142, 16.157], [1.533, 2.036, 8.361], [8.844, 0.929, 12.376], [8.243, 2.182, 8.571], [1.647, 5.099, 10.435], [2.145, 10.183, 7.383], [6.48, 2.259, 6.592], [3.935, 9.822, 14.89], [10.131, 0.107, 7.813], [10.202, 5.732, 6.887], [6.277, 2.455, 14.484], [7.892, 6.78, 6.174], [8.597, 5.654, 7.118], [3.987, 2.076, 7.401], [8.492, 9.428, 5.936], [8.916, 6.487, 11.111], [1.232, 4.367, 11.856], [3.771, 6.561, 9.74], [7.415, 4.085, 10.153], [5.31, 1.259, 7.033], [0.48, 10.253, 5.377], [3.668, 2.04, 10.025], [3.064, 2.584, 8.599], [1.005, 10.297, 9.85], [6.081, 6.36, 10.868], [2.675, 5.5, 9.234], [4.794, 7.343, 10.688], [9.017, 5.559, 12.429], [3.884, 3.458, 14.334], [1.17, 3.417, 19.716], [1.42, 9.522, 22.758], [8.135, 9.088, 14.864], [6.77, 9.635, 18.988], [6.819, 3.719, 17.21], [8.418, 9.522, 22.757], [1.552, 1.53, 20.294], [1.752, 7.1, 20.438], [3.17, 9.196, 24.571], [3.381, 8.049, 20.877], [2.846, 3.914, 17.045], [1.631, 0.709, 18.451], [1.416, 1.549, 22.557], [2.471, 4.638, 15.173], [8.67, 8.736, 19.604], [3.088, 5.418, 20.913], [4.919, 4.27, 22.757], [6.463, 2.691, 20.254], [8.42, 4.274, 22.76], [4.784, 6.721, 20.374], [9.97, 4.39, 17.093], [3.169, 1.503, 24.511], [-0.332, 6.755, 24.521], [3.171, 10.635, 23.04], [3.625, 6.271, 15.564], [6.669, 6.754, 24.516], [1.42, 4.274, 22.755], [-0.292, 0.734, 20.736], [6.682, 0.226, 20.908], [8.828, 3.31, 19.639], [4.91, 1.406, 20.469], [-0.328, 3.944, 24.57], [5.05, 0.271, 18.775], [4.919, 8.05, 24.147], [-0.332, 10.637, 23.041], [6.898, 4.287, 19.086], [6.668, 3.944, 24.572], [-0.384, 5.948, 20.825], [-0.332, 9.198, 24.57], [8.417, 1.55, 22.56], [1.343, 5.834, 18.75], [3.012, 4.511, 18.913], [5.024, 4.93, 19.136], [0.958, 2.987, 14.997], [8.313, 1.573, 20.404], [8.235, 6.968, 20.457], [8.418, 8.05, 24.147], [8.42, 6.801, 22.563], [3.17, 6.754, 24.519], [4.918, 2.798, 24.146], [4.917, 1.549, 22.56], [-0.331, 1.504, 24.513], [-0.299, 4.706, 19.086], [6.667, 9.195, 24.571], [6.339, 7.959, 20.03], [4.917, 6.797, 22.563], [1.036, 6.075, 15.612], [8.419, 2.799, 24.146], [1.418, 8.051, 24.15], [3.555, 6.79, 18.642], [6.723, 5.601, 20.936], [-0.33, 5.389, 23.048], [4.92, 9.52, 22.755], [3.17, 5.388, 23.045], [6.67, 1.503, 24.517], [9.573, 5.934, 15.679], [6.67, 5.386, 23.045], [1.418, 6.801, 22.566], [1.419, 2.799, 24.143], [6.67, 10.637, 23.043], [3.169, 3.945, 24.57], [2.531, 7.465, 16.91], [8.55, 4.209, 14.948], [3.565, 2.541, 19.476], [7.54, 6.619, 15.761], [6.941, 8.8, 13.202], [-0.384, 9.572, 18.276], [3.615, 9.569, 16.489], [5.148, 3.953, 11.423], [6.972, 8.83, 17.229], [9.487, 2.611, 15.865], [2.195, 7.573, 13.004], [1.267, 1.506, 13.411], [5.315, 9.199, 14.415], [3.144, 0.486, 20.984], [6.391, 4.476, 15.298], [3.477, 1.141, 17.459], [8.347, 5.796, 18.855], [8.154, 0.614, 18.688], [4.557, 1.647, 12.471], [0.898, 8.533, 19.451]]}, "run_times": ["melt and quench of 2 cells with the learned potential PET-MAD, 64 runs (164 atoms): 2,056 to 6,137 s each on 4 vCPUs (AMD EPYC, Intel Xeon).", "r²SCAN relaxation, 128 runs (164 atoms): 102 to 1,683 s each on 16 vCPUs (AMD EPYC, Intel Xeon).", "HSE06 single point, 4 runs (164 atoms): 392 to 1,036 s each on 16 vCPUs (AMD EPYC, Intel Xeon)."]}